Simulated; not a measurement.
{"formula": "La2Zr2O5S2", "space_group": "I4/mmm", "property": "Seebeck coefficient against doping and temperature", "of": {"carriers": "holes"}, "method": {"name": "Boltzmann equation at a constant relaxation time, on HSE06's bands with spin–orbit coupling, as our own script fitted them to its levels and r²SCAN's", "program": "The DFT code and BoltzTraP2 26.3.1", "known_error": "In our only tests with gaps over 1 eV in r²SCAN, on three oxides and TiCoSb, whose gaps reach 2.2 eV, it fell short of all 14 measured coefficients, typically by a third. Our checks add no k-points between the lines that a note describes, so a value can occasionally be off by several times what they show, above all where many bands cross near an edge, as in a supercell."}, "notes": ["Each mass is that of one parabolic band with as many holes and the same conductivity or Seebeck coefficient.", "While one sign of carrier conducts, the coefficient depends on how the relaxation time changes with energy, and not on its length. The second set of values has scattering in proportion to the density of states, which in doped crystals missed measurements by more, nearly always falling short, and sometimes had the wrong sign.", "Doping only moves the Fermi level in the static crystal's bands, which is crude at 10²¹ per cm³. Phonon drag and polarons are left out, and whether the crystal can be so doped or so heated isn't calculated.", "The remaining notes are on the crystal's structure and ground state.", "The gap in r²SCAN is typically 20 to 30% too narrow, by our tests."], "caution": "Some of these results are doubtful; see the notes after them.", "structure": {"cell": {"a": 4.043, "c": 24.228}, "sites": [["La", "4e", 0, 0, 0.3293], ["Zr", "4e", 0, 0, 0.0806], ["O", "2a", 0, 0, 0], ["O", "8g", 0, 0.5, 0.1031], ["S", "4e", 0, 0, 0.2044]], "relaxed_in": "r²SCAN", "starting_structure": "a calculated one from the Alexandria database"}, "values": {"net_doping_per_cm3": [1e+18, 1e+19, 1e+20, 1e+21], "seebeck_coefficient_microvolt_per_K": {"300 K": [498, 301, 129, 31], "600 K": [603, 406, 219, 90], "900 K": [677, 480, 288, 141]}, "seebeck_coefficient_with_scattering_by_density_of_states_microvolt_per_K": {"300 K": [462, 264, 78, -17], "600 K": [537, 339, 149, 16], "900 K": [594, 396, 203, 54]}, "seebeck_coefficient_by_axis_microvolt_per_K": {"a": {"300 K": [498, 301, 129, 28], "600 K": [602, 404, 218, 89], "900 K": [676, 478, 287, 140]}, "c": {"300 K": [null, null, null, 150], "600 K": [null, null, null, 165], "900 K": [825, 626, 420, 175]}}, "conductivity_over_relaxation_time_1e18_per_ohm_m_s": {"300 K": [0.036, 0.36, 3.1, 19], "600 K": [0.029, 0.29, 2.7, 18], "900 K": [0.024, 0.24, 2.3, 18]}, "conductivity_over_relaxation_time_by_axis_1e18_per_ohm_m_s": {"a": {"300 K": [0.054, 0.53, 4.7, 28], "600 K": [0.043, 0.43, 4.0, 27], "900 K": [0.035, 0.35, 3.4, 26]}, "c": {"300 K": [null, null, null, 1.3], "600 K": [null, null, null, 1.4], "900 K": [0.00074, 0.0074, 0.081, 1.2]}}, "fermi_level_below_the_valence_band_top_eV": {"300 K": [-0.1, -0.03, 0.05, 0.23], "600 K": [-0.25, -0.13, 0.01, 0.21], "900 K": [-0.43, -0.25, -0.06, 0.18]}, "conductivity_mass_in_electron_masses": {"300 K": [0.78, 0.79, 0.9, 1.5], "600 K": [0.97, 0.98, 1.0, 1.5], "900 K": [1.2, 1.2, 1.2, 1.6]}, "seebeck_mass_in_electron_masses": {"300 K": [1.0, 1.0, 1.1, 1.0], "600 K": [1.2, 1.2, 1.2, 1.6], "900 K": [1.4, 1.4, 1.4, 1.9]}, "highest_power_factor_over_relaxation_time_1e10_W_per_m_K2_s": {"300 K": 5.8, "600 K": 16, "900 K": 35}, "doping_at_that_power_factor_per_cm3": {"300 K": 3e+20, "600 K": 4e+20, "900 K": 1e+21}, "seebeck_coefficient_at_that_power_factor_microvolt_per_K": {"300 K": 88, "600 K": 136, "900 K": 141}, "with_a_coefficient_of_at_least_100_microvolt_per_K": {"highest_power_factor_over_relaxation_time_1e10_W_per_m_K2_s": {"300 K": 5.6}, "doping_at_that_power_factor_per_cm3": {"300 K": 2e+20}, "seebeck_coefficient_at_that_power_factor_microvolt_per_K": {"300 K": 100}}, "gap_of_these_bands_eV": 3.2}, "ground_state": {"method": "r²SCAN", "program": "dft", "energy_above_hull_meV_per_atom": 0, "magnetic_order": "none"}, "notes_on_the_results": {"notes": ["The bands are r²SCAN's, corrected by a fit to HSE06's own levels at 42 k-points. Near the edges the fit misses a point that is left out of it by about 2 meV, on average.", "The bands have a gap of 3.20 eV, against a gap of 2.60 eV in r²SCAN with spin–orbit coupling. HSE06 places f bands only roughly, so these results would be unreliable if the narrow f bands of La lay near a band edge, which this calculation doesn't tell.", "The sums count the calculated bands' states within 1.2 eV of the band edges, with BoltzTraP2's limit on the Fermi function's argument (fd._FD_XMAX) set to 60. For the second set, our script finds the mean squared velocity at each energy in bins of 0.005 meV, on up to eight randomly shifted k-meshes.", "BoltzTraP2 interpolated the bands from 184 k-points that symmetry leaves distinct, and misses further points near the edges by about 1 meV. The crystal's lattice planes lie up to 12.1 Å apart, so each k-point near a band edge was put on a line of 12 across the zone, at right angles to those planes. As a check, the sums were repeated with lines of half as many, and with a Fourier series that is smoother from one line to the next, each time with other random shifts. That changes the given tables of Seebeck coefficients and conductivities by 2% or less, with a coefficient's size taken as at least 86 μV/K and at most 500. The values along an axis are null wherever it conducts under 2% as well as the best, since the fit's errors of a few meV can exceed the bands' own dispersion along it.", "The values without an axis are for grains of all orientations side by side. It can conduct under 5% as well along c as it does at best, so the coefficient there is of little use.", "The highest power factor is sought among the dopings of 10¹⁷ to 10²¹ per cm³ that give the coefficient the carriers' own sign, and leave the Fermi level within 0.5 eV of the gap. At 900 K it is still rising at one of those limits. At 300 K its coefficient is under 100 μV/K in size, so the carriers' own conduction of heat would leave a poor thermoelectric."]}, "run_times": {"this_property": ["r²SCAN+SOC single point with band energies, 4 runs (11 atoms, 49 k-points): from 8 s (bands at 25 k-points) to 22 s (bands at 52 k-points) on 16 vCPUs, summing to 61 s.", "r²SCAN+SOC single point with band energies (11 atoms, 49 k-points, bands at 6 k-points): 24 s on 4 vCPUs (Intel Xeon).", "Gaussian-process model of a hybrid's correction to the bands, 3 runs: 1 s each on 4 vCPUs (AMD EPYC), summing to 3 s.", "HSE06+SOC single point with band energies, 2 runs (11 atoms, 25 k-points, light settings): 2.1 min (bands at 16 k-points) and 2.2 min (bands at 20 k-points) on 16 vCPUs (Intel Xeon).", "r²SCAN+SOC single point with band energies (11 atoms, 49 k-points, bands at 80 k-points): 24 s on 16 vCPUs (Intel Xeon).", "BoltzTraP2, band interpolation and Boltzmann transport, 3 runs (11 atoms, 9 bands): from 18 s (184 irreducible k-points) to 25 s (130 irreducible k-points) on 4 vCPUs (AMD EPYC), summing to 61 s.", "Together these used 97 vCPU-minutes."]}}